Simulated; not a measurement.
{"formula": "MgCu2", "space_group": "Fd-3m", "property": "relaxed structure and ground state", "method": {"name": "PBE+D3", "program": "dft", "in_general": "The crystal is relaxed with density functional theory in a plane-wave PAW code, using PBE+D3, with spin. That is PBE, a GGA functional, with the D3(BJ) correction for dispersion forces. DFT starts from a learned potential's guess (PET-MAD or PET-OMat) where that lies near the starting structure, and from the starting structure too where the guess goes far. A few collinear magnetic orders are tried wherever a moment survives, and the relaxation keeps the starting symmetry unless such an order lowers it. All this is at 0 K, for perfectly ordered crystals, without zero-point energy, spin–orbit coupling or a Hubbard U."}, "values": {"volume_Å3_per_atom": 13.75, "density_g_per_cm3": 6.1, "formation_energy_eV_per_atom": -0.132, "band_gap_eV": 0.0, "magnetic_order": "none"}, "structure": {"origin_choice": 2, "cell": {"a": 6.91}, "sites": [["Mg", "8a", 0.125, 0.125, 0.125], ["Cu", "16d", 0.5, 0.5, 0.5]], "relaxed_in": "PBE+D3", "starting_structure": "a measured one from the Crystallography Open Database", "before_relaxation": {"space_group": "Fd-3m", "origin_choice": 2, "cell": {"a": 7.021}, "sites": [["Mg", "8a", 0.125, 0.125, 0.125], ["Cu", "16d", 0.5, 0.5, 0.5]]}}, "measured": ["Measured at an unlisted temperature: a = 7.021 Å (Zeitschrift für Metallkunde 43, 396, 1952; COD 1524810). The relaxed volume is 4.7% smaller."], "notes_on_the_results": {"notes": ["Relaxed MgCu₂: space group Fd-3m, 6 atoms in the primitive cell, 13.75 Å³ per atom, 6.10 g/cm³", "Neighbours: Mg has 12 Cu at 2.86 Å and 4 Mg at 2.99 Å. Cu has 6 Cu at 2.44 Å and 6 Mg at 2.86 Å [icosahedron].", "Formation energy: −0.132 eV per atom, from hcp Mg (space group P6_3/mmc) and fcc Cu (space group Fm-3m).", "Magnetism: no moments. No lower state came from starting with parallel spins.", "Band gap (PBE+D3): none, so it is a metal. The density of states at the Fermi level, averaged over about 0.1 eV, is 0.41 per eV per atom."]}, "run_times": {"this_calculation": ["PBE+D3 single point, 5 runs (6 atoms): from 2 s (7×7×7 k-mesh, light settings) to 10 s (7×7×7 k-mesh, spin-polarised, light settings) on 4 vCPUs (Intel Xeon), summing to 28 s.", "PBE+D3 relaxation (6 atoms, 432 k-points, 4 steps): 10 s on 4 vCPUs (Intel Xeon).", "PBE+D3 single point with band energies (6 atoms, 8×8×8 k-mesh, bands at 108 k-points): 11 s on 4 vCPUs (Intel Xeon).", "s-dftd3, D3 dispersion energies at several volumes (6 atoms): 1 s on 4 vCPUs (AMD EPYC).", "Together these used 3.3 vCPU-minutes."]}}